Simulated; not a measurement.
{"formula": "K2MgF4", "space_group": "I4/mmm", "property": "band gap under pressure", "method": {"name": "r²SCAN, from cells of slightly less and more volume with the shape and atoms relaxed, at 0 K", "program": "dft", "known_error": "In our tests of r²SCAN on nine mostly stiff crystals without moments, the gap's dE/d ln V was on average 1.0 eV from the measured one and its dE/dP 7 meV per GPa, though a soft crystal's error per GPa can be many times that."}, "notes": ["The remaining notes are on the crystal's structure and ground state.", "The gap of a halide in r²SCAN is typically 25 to 35% too narrow, by our tests."], "values": {"gap_slope_with_pressure_meV_per_GPa": 120, "gap_slope_with_log_volume_eV": -6.39, "least_direct_gap_slope_with_log_volume_eV": -6.43, "hydrostatic_bulk_modulus_GPa": 53.4}, "structure": {"cell": {"a": 3.959, "c": 13.126}, "sites": [["K", "4e", 0, 0, 0.3524], ["Mg", "2a", 0, 0, 0], ["F", "4c", 0, 0.5, 0], ["F", "4e", 0, 0, 0.1522]], "relaxed_in": "r²SCAN", "starting_structure": "a calculated one from the Materials Project"}, "ground_state": {"method": "r²SCAN", "program": "dft", "energy_above_hull_meV_per_atom": 0, "band_gap_eV": 7.5, "magnetic_order": "none"}, "notes_on_the_results": {"notes": ["With 2% less and more volume (steps of 0.02 in ln V), and the shape and atoms relaxed, the pressure changes by +1.13 and −1.01 GPa, which is a bulk modulus of 53.4 GPa. Each 1% of volume changes a by 0.32% and c by 0.36%.", "The r²SCAN gap changes by +129 meV when squeezed and by −126 meV when stretched, so dE/d ln V is −6.39 eV and dE/dP is 119.6 meV per GPa.", "The least direct gap changes by +130 meV when squeezed and by −127 meV when stretched, so its dE/d ln V is −6.43 eV and its dE/dP is 120.4 meV per GPa."]}, "run_times": {"this_property": ["r²SCAN relaxation in a fixed cell, 5 runs (7 atoms, 400 k-points): from 9 s (1 step) to 20 s (4 steps) on 4 vCPUs (AMD EPYC), summing to 66 s.", "r²SCAN single point with band energies, 3 runs (7 atoms, 100 k-points): from 7 s to 11 s (both of those: bands at 49 k-points) on 4 vCPUs (AMD EPYC), summing to 26 s.", "Together these used 6.1 vCPU-minutes."]}}